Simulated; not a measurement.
{"formula": "SrMgCo2Ge2", "space_group": "P-3m1", "property": "altermagnetism and spin splitting", "method": {"name": "r²SCAN", "program": "dft", "known_error": "Its classing of a given order agreed with a second analysis for all 137 antiferromagnets in our tests, so it is as sure as the calculated order and structure."}, "notes": ["The remaining notes are on the crystal's structure and ground state.", "r²SCAN puts the magnetic metals Cr, Fe and Co too low in energy beside many of their compounds, so one that has been made can seem unstable, most of all where that element is among its competing phases.", "r²SCAN can give a metal moments that are too large, or that the real one lacks, and can choose the wrong order."], "caution": "The crystal's structure or ground state is in some doubt; see the notes after the results.", "values": {"is_altermagnet": false, "largest_spin_moment_within_a_sphere_μB": 1.31}, "structure": {"cell": {"a": 4.181, "c": 7.297}, "sites": [["Sr", "1a", 0, 0, 0], ["Mg", "1b", 0, 0, 0.5], ["Co", "2d", "1/3", "2/3", 0.3688], ["Ge", "2d", "1/3", "2/3", 0.7019]], "relaxed_in": "r²SCAN", "starting_structure": "a calculated one from the Alexandria database"}, "ground_state": {"method": "r²SCAN", "program": "dft", "energy_above_hull_meV_per_atom": 67, "magnetic_order": "antiferromagnetic"}, "notes_on_the_results": {"notes": ["In the calculated order, spins are opposed in 1/3 of the Co–Co pairs at 3.08 Å and in 2/3 at 4.18 Å. The real crystal's pattern can be another.", "It isn't an altermagnet, since a translation takes one spin's atoms to the other's, which makes the two spins' bands the same at every k-point. None of the orders that were searched is one.", "The remaining notes are on the crystal's structure and ground state.", "In its magnetic order, a distortion strains the crystal by up to 0.4% and shifts atoms by up to 0.02 Å, which is averaged out in the structure that is given."]}}